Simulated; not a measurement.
{"material": "amorphous La₀.₇B₀.₃O₁.₀₉N₀.₂₇ on 4H-SiC", "family": "amorphous insulators on GaN and silicon carbide", "design": {"channel": "4H-SiC", "host": "La", "guest": "B", "share": 0.3, "nitrogen": 0.2}, "what": "one cell of amorphous La₀.₇B₀.₃O₁.₀₉N₀.₂₇", "formula": "La31B13N12O48", "method": "Quenched from the melt with the learned potential PET-MAD, which also gave the vibrations, and relaxed with its cell in r²SCAN (our DFT code). The gap with vibrations is from one snapshot, so its difference from the gap at rest is noisy. A gap is at Γ. It passes over one filled level for every 20 anions, and up to as many empty ones that are spread over fewer than ten atoms. The optical permittivity is from r²SCAN in VASP.", "check_against_measurements": {"summary": "Barriers for holes were compared with 18 photoemission values from three groups, mostly of simple oxides on GaN. A change of insulator within one group's values was 0.63 eV off, against 1.03 eV for predicting no change, but among the metal oxides alone it was hardly better than predicting no change. Barriers for electrons failed the same check (1.6 eV off, no better than no change), and oxynitrides, the interface's own dipole and the other properties are unchecked.", "properties": {"barrier for holes": {"bar": "missed, with an error in a change of 0.63 eV, where 0.5 was allowed and predicting no change gives 1.03", "least_change_taken_as_resolved": "0.65 eV"}}, "failed": {"barrier for electrons": "an error in a change of 1.63 eV, against a bar of 0.50 and 1.60 for predicting no change"}}, "known_limit": "Against 12 measured cases on GaN and SiC, ten of this method's conduction edges were within about 0.8 eV, as often high as low. MgO's was about 3 eV too low, and that of an oxide of Al and Ti 1.5 eV too high. So a change in the barrier for electrons between insulators was no better than predicting none.", "caveats": ["By our own rule, a cell is partly crystallised if its cations' strongest Bragg peak is over half a perfect crystal's. Glassy ones have 0.15 to 0.4 of it, and some lie between.", "The hybrid's gaps of these glasses can miss those of real films by about 2 eV either way. Silica's is 9.9 eV against a measured 8.9 (Afanas'ev and Stesmans, 2000), and MgO's barriers on GaN are 2.3 eV for holes and 0.1 for electrons, against a measured 1.2 and 2.8 (Supardan and colleagues, 2019)."], "quench_ps": 13.8, "partly_crystallised": false, "density_g_cm3": 5.336, "optical_permittivity_zz": 4.073, "gap_ev": {"r2scan": 2.856, "hse06": 3.699, "dielectric_dependent_pbe0": 4.401, "dielectric_dependent_pbe0_with_vibrations": 4.043}, "cations": {"B": {"anions_around": 2.846, "median_bond_angstrom": 1.404}, "La": {"anions_around": 6.645, "median_bond_angstrom": 2.517}}, "largest_force_left_ev_angstrom": 0.04, "structure_from_learned_potential": {"lattice_angstrom": [[11.886, 0.0, 0.0], [0.0, 11.886, 0.0], [0.0, 0.0, 11.886]], "sites_fractional": [["B", 0.5944, 0.0477, 0.1462], ["O", 0.995, 0.8731, 0.5499], ["O", 0.3769, 0.7847, 0.9838], ["B", 0.9228, 0.5358, 0.5648], ["La", 0.3108, 0.6653, 0.3914], ["N", 0.0034, 0.3796, 0.9196], ["O", 0.2587, 0.5533, 0.5448], ["La", 0.7084, 0.4692, 0.6172], ["O", 0.7841, 0.2269, 0.9219], ["O", 0.1034, 0.6893, 0.3652], ["O", 0.8344, 0.658, 0.2715], ["La", 0.7601, 0.7739, 0.1304], ["O", 0.1248, 0.1939, 0.6742], ["N", 0.0707, 0.0426, 0.3053], ["La", 0.551, 0.891, 0.328], ["B", 0.9857, 0.7292, 0.0184], ["La", 0.869, 0.3177, 0.0795], ["O", 0.755, 0.8871, 0.3081], ["B", 0.2923, 0.4698, 0.9096], ["La", 0.1719, 0.8711, 0.2389], ["O", 0.0007, 0.1598, 0.1476], ["B", 0.0845, 0.7802, 0.8394], ["La", 0.8625, 0.0371, 0.2545], ["O", 0.8561, 0.5272, 0.4663], ["N", 0.533, 0.1032, 0.9147], ["O", 0.4803, 0.7716, 0.4778], ["O", 0.5384, 0.0898, 0.705], ["La", 0.1615, 0.3828, 0.5817], ["O", 0.856, 0.9509, 0.0769], ["O", 0.4906, 0.5773, 0.4288], ["O", 0.2161, 0.9916, 0.0887], ["O", 0.9164, 0.0441, 0.8475], ["La", 0.5951, 0.5973, 0.8699], ["B", 0.4092, 0.4391, 0.7537], ["O", 0.2716, 0.02, 0.5478], ["La", 0.8945, 0.339, 0.4098], ["N", 0.9696, 0.4394, 0.6183], ["O", 0.5328, 0.0806, 0.424], ["La", 0.4497, 0.6788, 0.1255], ["B", 0.1078, 0.3954, 0.9469], ["O", 0.7846, 0.1812, 0.3739], ["B", 0.5465, 0.6729, 0.4788], ["La", 0.3179, 0.7553, 0.8063], ["La", 0.3964, 0.9718, 0.0268], ["La", 0.6095, 0.2448, 0.2853], ["O", 0.2924, 0.5792, 0.2154], ["La", 0.6154, 0.2768, 0.838], ["N", 0.0415, 0.7835, 0.1061], ["O", 0.9281, 0.6279, 0.0248], ["La", 0.8215, 0.762, 0.4537], ["La", 0.5687, 0.8616, 0.6595], ["B", 0.4987, 0.0531, 0.8124], ["La", 0.0603, 0.0607, 0.5139], ["O", 0.4939, 0.0838, 0.192], ["O", 0.143, 0.879, 0.8493], ["O", 0.323, 0.236, 0.5241], ["O", 0.9754, 0.7797, 0.9022], ["N", 0.3732, 0.5131, 0.8472], ["N", 0.6981, 0.3876, 0.1673], ["O", 0.8941, 0.0953, 0.6097], ["O", 0.9235, 0.6447, 0.6126], ["O", 0.0737, 0.2615, 0.4348], ["N", 0.7368, 0.2785, 0.6767], ["O", 0.5008, 0.7163, 0.7526], ["N", 0.1166, 0.6835, 0.779], ["O", 0.5995, 0.9383, 0.1073], ["O", 0.5174, 0.4463, 0.7115], ["La", 0.9476, 0.5678, 0.8198], ["O", 0.7062, 0.8942, 0.8016], ["La", 0.0404, 0.9781, 0.9966], ["La", 0.3088, 0.3925, 0.1924], ["La", 0.669, 0.5432, 0.3116], ["O", 0.4104, 0.9723, 0.8057], ["La", 0.916, 0.2307, 0.7566], ["La", 0.1127, 0.7157, 0.5726], ["O", 0.3788, 0.8376, 0.2357], ["O", 0.2406, 0.8625, 0.4346], ["O", 0.7612, 0.539, 0.791], ["O", 0.3404, 0.358, 0.7101], ["O", 0.5986, 0.4173, 0.9827], ["O", 0.9457, 0.4068, 0.2417], ["O", 0.4218, 0.2984, 0.3242], ["B", 0.0845, 0.1405, 0.2326], ["La", 0.4351, 0.3962, 0.5008], ["O", 0.627, 0.687, 0.0269], ["N", 0.6587, 0.6666, 0.5145], ["La", 0.6948, 0.1228, 0.5552], ["N", 0.2165, 0.42, 0.9752], ["La", 0.0127, 0.596, 0.2249], ["O", 0.6894, 0.1146, 0.1467], ["La", 0.3471, 0.1217, 0.3706], ["B", 0.1494, 0.2953, 0.3479], ["La", 0.7312, 0.0276, 0.9458], ["B", 0.604, 0.4247, 0.0996], ["N", 0.1729, 0.2279, 0.2519], ["O", 0.5097, 0.4727, 0.1566], ["O", 0.2808, 0.8324, 0.6249], ["O", 0.7337, 0.9178, 0.5644], ["B", 0.2701, 0.9038, 0.537], ["O", 0.5965, 0.7155, 0.252], ["O", 0.6291, 0.3782, 0.4443], ["La", 0.8759, 0.914, 0.7093], ["La", 0.3083, 0.1457, 0.6958], ["O", 0.2037, 0.3967, 0.3697]]}, "structure_after_r2scan": {"lattice_angstrom": [[11.713, -0.409, -0.376], [-0.409, 11.924, -0.009], [-0.376, -0.009, 12.02]], "sites_fractional": [["B", 0.5904, 0.0346, 0.1337], ["O", 0.9613, 0.8841, 0.5391], ["O", 0.3665, 0.7585, 0.9609], ["B", 0.9531, 0.5332, 0.577], ["La", 0.3083, 0.6409, 0.4321], ["N", 0.0049, 0.3945, 0.9238], ["O", 0.2251, 0.5845, 0.5976], ["La", 0.7251, 0.4725, 0.6273], ["O", 0.7789, 0.2285, 0.9241], ["O", 0.135, 0.7299, 0.3779], ["O", 0.8261, 0.6578, 0.2878], ["La", 0.7484, 0.776, 0.1399], ["O", 0.1274, 0.197, 0.6649], ["N", 0.0786, 0.0579, 0.3051], ["La", 0.5309, 0.8908, 0.328], ["B", 0.9911, 0.7364, 0.0413], ["La", 0.8644, 0.3359, 0.0776], ["O", 0.7424, 0.8957, 0.3056], ["B", 0.3009, 0.4526, 0.899], ["La", 0.1832, 0.8802, 0.2536], ["O", 0.9994, 0.1765, 0.152], ["B", 0.0924, 0.8105, 0.8623], ["La", 0.8642, 0.0415, 0.252], ["O", 0.9963, 0.5413, 0.4712], ["N", 0.5189, 0.0894, 0.9042], ["O", 0.5012, 0.7399, 0.4756], ["O", 0.524, 0.0817, 0.6964], ["La", 0.1557, 0.3992, 0.6022], ["O", 0.8509, 0.9491, 0.078], ["O", 0.4819, 0.5429, 0.4337], ["O", 0.2296, 0.0191, 0.1111], ["O", 0.9183, 0.0471, 0.8594], ["La", 0.5906, 0.5951, 0.869], ["B", 0.4159, 0.4261, 0.7354], ["O", 0.2071, 0.9752, 0.5621], ["La", 0.8892, 0.356, 0.4124], ["N", 0.9489, 0.4301, 0.6387], ["O", 0.5453, 0.0921, 0.4043], ["La", 0.4314, 0.6766, 0.1215], ["B", 0.1142, 0.4038, 0.9509], ["O", 0.8058, 0.177, 0.3761], ["B", 0.5551, 0.6385, 0.4754], ["La", 0.3116, 0.728, 0.7797], ["La", 0.3743, 0.9531, 0.0098], ["La", 0.6187, 0.2297, 0.2736], ["O", 0.277, 0.58, 0.2365], ["La", 0.6043, 0.2678, 0.8334], ["N", 0.0368, 0.7968, 0.1354], ["O", 0.9389, 0.6288, 0.0408], ["La", 0.7961, 0.7756, 0.4529], ["La", 0.5478, 0.8602, 0.6535], ["B", 0.4861, 0.0381, 0.8005], ["La", 0.0421, 0.0805, 0.5119], ["O", 0.4926, 0.0696, 0.177], ["O", 0.1623, 0.9018, 0.8952], ["O", 0.335, 0.1878, 0.5011], ["O", 0.9898, 0.787, 0.9289], ["N", 0.3674, 0.4916, 0.8221], ["N", 0.6836, 0.3869, 0.1545], ["O", 0.8843, 0.0978, 0.6227], ["O", 0.9085, 0.6303, 0.6183], ["O", 0.0755, 0.2857, 0.443], ["N", 0.7245, 0.274, 0.6815], ["O", 0.4967, 0.7025, 0.7388], ["N", 0.0978, 0.7363, 0.772], ["O", 0.5906, 0.9277, 0.0918], ["O", 0.5277, 0.443, 0.7094], ["La", 0.9522, 0.5859, 0.8328], ["O", 0.7011, 0.8964, 0.7945], ["La", 0.0406, 0.9947, 0.0193], ["La", 0.3071, 0.404, 0.1988], ["La", 0.6521, 0.533, 0.2973], ["O", 0.402, 0.9474, 0.784], ["La", 0.9084, 0.24, 0.764], ["La", 0.0874, 0.7421, 0.57], ["O", 0.3731, 0.8416, 0.2043], ["O", 0.3362, 0.9284, 0.4233], ["O", 0.7642, 0.5522, 0.8046], ["O", 0.351, 0.3402, 0.6805], ["O", 0.5805, 0.4129, 0.9688], ["O", 0.9375, 0.4219, 0.2454], ["O", 0.4341, 0.2933, 0.3062], ["B", 0.0837, 0.1617, 0.241], ["La", 0.4562, 0.3482, 0.4926], ["O", 0.6169, 0.6771, 0.0336], ["N", 0.6712, 0.6241, 0.5006], ["La", 0.6913, 0.1218, 0.5497], ["N", 0.2301, 0.4182, 0.9779], ["La", 0.0103, 0.6115, 0.2531], ["O", 0.6904, 0.1055, 0.139], ["La", 0.3353, 0.1158, 0.3218], ["B", 0.1658, 0.311, 0.3733], ["La", 0.7257, 0.0247, 0.9435], ["B", 0.5884, 0.4216, 0.0841], ["N", 0.1732, 0.253, 0.2706], ["O", 0.4964, 0.4718, 0.1353], ["O", 0.3041, 0.8091, 0.5795], ["O", 0.7084, 0.915, 0.5585], ["B", 0.2855, 0.9058, 0.5212], ["O", 0.582, 0.714, 0.2559], ["O", 0.6684, 0.3692, 0.4298], ["La", 0.8706, 0.9214, 0.7143], ["La", 0.3038, 0.1264, 0.6742], ["O", 0.2462, 0.399, 0.4109]]}, "run_times": ["r²SCAN and HSE06 on the channel's crystal in our DFT code (8 atoms): 8 s on 16 vCPUs (Intel Xeon).", "melt, quench and vibrations of the glass with PET-MAD, 6 runs (104 atoms): 1,012 to 1,452 s each on 4 vCPUs (Intel Xeon).", "r²SCAN relaxation of the glass in our DFT code, 6 runs (104 atoms): 184 to 1,135 s each on 16 vCPUs (AMD EPYC, Intel Xeon).", "levels of the glass in our DFT code, once with HSE06 and twice with dielectric-dependent PBE0, 6 runs (104 atoms): 271 to 829 s each on 16 vCPUs (AMD EPYC, Intel Xeon).", "melt and quench of the insulator on the channel with PET-MAD, 10 runs (274 atoms): 1,111 to 4,411 s each on 16 vCPUs (AMD EPYC).", "r²SCAN relaxation of the stack in our DFT code, 10 runs (370 atoms): 212 to 639 s each on 16 vCPUs (AMD EPYC, Intel Xeon)."]}